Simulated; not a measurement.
{"formula": "Ni4Rh5", "space_group": "I4/mmm", "property": "orbital make-up of the electronic states", "method": {"name": "r²SCAN, with Löwdin's projections of the states", "program": "our DFT code", "known_error": "In our tests on 61 crystals, our DFT code and VASP agreed within 0.05 eV on a centre and 1 point on a share nine times in ten, but another choice of orbitals often changes a share by 10 to 60% of itself, and typically moves a centre by 0.1 eV, or by 0.3 for an early metal's d and 0.7 for a metal's p."}, "notes": ["Our DFT code projects the states on free atoms' orbitals, made orthogonal by Löwdin's method, and our own script averages over energy, so counts and shares are approximate.", "A shell's centre is the mean energy of the middle 80% of its filled states, over all its element's atoms, and its marks are the means around their 10% and 90% points. Its count includes its share of the bonds, so a formally empty shell has one too.", "Energies are from the Fermi level, and states are counted down to −12 eV. A shell may have gaps between its marks, so its centre is a mean and needn't be a level. Weight in a distant band can pull a mark far out, and the centre too.", "Densities of states are of both spins, and are converged to about 5%, except beside narrow peaks and in dips. Those at the Fermi level are averaged over about 0.1 eV, so beside a steep edge they take in its tail.", "The rest of the states lies in shells that aren't named, such as most elements' outer s, or in no orbital, as between the atoms. Most metals' empty p shells aren't projected on, so their neighbours' counts and shares take in part of that weight.", "The remaining notes are on the crystal's structure and ground state.", "r²SCAN can give a metal moments that are too large, or that the real one lacks, and can choose the wrong order."], "caution": "The crystal's structure or ground state is in some doubt; see the notes after the results.", "structure": {"cell": {"a": 7.831, "c": 3.703}, "sites": [["Ni", "8i", 0.3387, 0, 0], ["Rh", "2a", 0, 0, 0], ["Rh", "8h", 0.3306, 0.3306, 0]], "relaxed_in": "r²SCAN", "starting_structure": "a calculated one from the Alexandria database"}, "values": {"filled_shells": {"Ni 3d": {"electrons_per_atom": 8.7, "centre_eV": -2.17, "lower_mark_eV": -4.2, "upper_mark_eV": -0.7}, "Rh 4d": {"electrons_per_atom": 8.2, "centre_eV": -3.05, "lower_mark_eV": -5.4, "upper_mark_eV": -0.6}}, "states_at_the_fermi_level_per_eV_per_atom": 0.96, "mean_states_per_eV_per_atom_in_ranges_from_the_fermi_level": {"−1.5 to 0 eV": 1.65, "−0.3 to 0 eV": 1.17, "0 to 0.3 eV": 0.74, "0 to 1.5 eV": 0.85}, "shares_at_the_fermi_level_percent": {"Rh 4d": 52, "Ni 3d": 40, "the rest": 7}, "states_at_the_fermi_level_per_eV_per_atom_of_its_element": {"Ni 3d": 0.87, "Rh 4d": 0.9}}, "ground_state": {"method": "r²SCAN", "program": "our DFT code", "energy_above_hull_meV_per_atom": 39, "magnetic_order": "ferromagnetic"}, "notes_on_the_results": {"notes": ["Within 1.5 eV of the Fermi level the density of states, per eV and atom and averaged over about 0.1 eV, is highest (2.07) at the lower end of that range. Within 1.5 eV of the Fermi level it is lowest (0.35) at the upper end of that range.", "The remaining notes are on the crystal's structure and ground state.", "The ground state leaves out spin–orbit coupling, which is strong on Rh, and can change or remove the moments, and with them the order and any gap."]}, "run_times": {"this_property": ["Our DFT code, r²SCAN single point with density of states (9 atoms, 11×11×11 k-mesh, 20×20×20 k-mesh for the density of states, spin-polarised): 2.2 min on 16 vCPUs (Intel Xeon)."]}}